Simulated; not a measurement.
{"material": "amorphous Hf₆₇Mg₃₃ oxide", "family": "amorphous high-κ oxides", "design": {"base": "Hf", "second": "Mg", "second_percent": 33, "third": null, "third_percent": 0, "fourth": null, "fourth_percent": 0, "nitrogen": 0}, "nominal_atomic_percent": {"Hf": 25.09, "Mg": 12.36, "O": 62.55}, "method": "One cell of this glass, which learned potentials quenched from the melt and DFT then relaxed. One cell's values scatter about the glass's. Springs kept the hot anions from pairing. So fast a quench leaves more disorder than a real glass has, and the composition may really crystallise or unmix. VASP then calculated the cells in r²SCAN+rVV10 at one k-point, without spin. A cell counts as relaxed if no force is over 0.15 eV/Å. A learned potential proposes how the ions follow a strain or a field, and directions in which it slides are pinned. That can leave one cell's modulus a fifth too high. The moduli are Voigt's averages, an upper bound. Neighbours are counted within 1.32 times the cation's usual distance to its three nearest anions, and their means are over the cations. The mean bond length averages each kind of bond's median. The formation energy is from the elements' crystals and molecules, whose runs had their own cutoff and k-meshes, with no correction. The electrons' responses are plain r²SCAN's. The spectrum is of independent electrons on a finer mesh, with the empty bands raised by HSE06's shift. Tauc's line is fitted where α is 30,000 to 200,000 per cm, and no gap is given where it ends well below the cells' lowest transitions. The index is at 633 nm, from ε∞ in a finite field, with that spectrum's dispersion.", "check_against_measurements": {"summary": "Against measurements on dense films and bulk glasses of oxides and oxynitrides, this method's mean error, and its root-mean-square error in a change, were: density 1% low and 5% (45 cases); Young's modulus 18% low and 21% (29 cases); index 1% high and 3% (34 cases); dielectric constant κ 3% low and 37% (76 cases); Tauc gap 13% low and 23% (31 cases, and 1 with no value). Over amorphous materials of all sorts, they were 1% high and 2% for 50 bond lengths, and 1% high and 13% for 53 coordination numbers. No formation energy or thermal conductivity was compared.", "properties": {"density": {"bar": "met", "least_change_taken_as_resolved": "12%"}, "Young's modulus": {"bar": "missed, with an error in a change of 21% (23% among films), against a bar of 11% and 64% for predicting no change", "least_change_taken_as_resolved": "26%"}, "refractive index": {"bar": "missed, with an error in a change of 4.1% among films, against a bar of 3.5% and 19% for predicting no change", "least_change_taken_as_resolved": "7%"}, "dielectric constant κ": {"bar": "missed, with an error in a change of 37% (45% among films), against a bar of 15% and 90% for predicting no change", "least_change_taken_as_resolved": "57%"}, "Tauc gap": {"bar": "missed, with an error in a change of 23%, against a bar of 9% and 39% for predicting no change", "least_change_taken_as_resolved": "26%"}, "mean bond length": {"bar": "missed, with an error in a change of 2.7% among films, against a bar of 2% and 22% for predicting no change", "least_change_taken_as_resolved": "4%"}, "mean coordination number": {"bar": "missed, with an error in a change of 13% (15% among films), against a bar of 10% and 69% for predicting no change", "least_change_taken_as_resolved": "17%"}}}, "atoms_in_the_cell": {"Hf": 25, "Mg": 13, "O": 63}, "density_g_per_cm3": 8.015, "mean_coordination": 5.921, "mean_bond_length_angstrom": 2.082, "formation_energy_ev_per_atom": -3.531, "static_dielectric_constant": 16.677, "refractive_index": 1.994, "tauc_gap_ev": 5.648, "electronic_dielectric_constant": 3.869, "hse06_gap_between_levels_at_gamma_ev": 5.61, "failures": ["It gave no elastic constants. They came out unstable, which this method's noise can cause."], "structure_from_the_learned_potential": {"cubic_cell_side_angstrom": 10.634, "positions_angstrom": {"Hf": [[1.572, 7.454, 6.48], [9.534, 10.284, 2.312], [8.914, 4.419, 6.488], [7.249, 9.128, 9.453], [5.068, 0.521, 10.632], [6.039, 10.417, 3.433], [9.022, 9.933, 6.74], [6.771, 4.988, 3.849], [0.25, 1.061, 10.078], [3.335, 2.048, 5.141], [9.235, 7.161, 4.448], [2.693, 9.113, 9.114], [0.978, 10.247, 4.851], [2.749, 0.451, 2.215], [0.279, 5.564, 1.134], [7.966, 1.935, 8.992], [0.637, 2.239, 7.012], [3.784, 4.858, 6.001], [5.282, 4.119, 10.149], [8.131, 5.634, 9.945], [5.189, 9.868, 6.962], [4.108, 7.623, 4.188], [10.34, 8.223, 9.931], [4.527, 6.614, 8.372], [4.167, 8.165, 1.196]], "Mg": [[1.191, 7.968, 2.843], [1.023, 5.339, 8.694], [0.965, 4.953, 4.475], [3.579, 1.883, 8.14], [7.1, 7.017, 6.772], [6.433, 2.214, 5.93], [8.815, 1.951, 4.541], [3.259, 5.049, 2.787], [7.245, 7.819, 1.771], [8.255, 3.037, 1.338], [0.534, 2.525, 2.88], [2.351, 3.262, 0.7], [5.11, 2.589, 2.253]], "O": [[1.799, 1.356, 3.831], [4.523, 4.586, 8.387], [4.19, 10.498, 8.738], [7.798, 3.534, 4.851], [6.679, 3.742, 2.316], [2.002, 0.758, 6.24], [1.179, 1.63, 1.146], [6.096, 0.917, 1.722], [2.966, 7.037, 2.442], [10.481, 3.348, 5.218], [7.278, 3.663, 10.053], [0.957, 9.892, 9.571], [0.091, 6.328, 3.258], [4.139, 4.203, 1.187], [3.259, 9.887, 0.432], [9.614, 10.023, 0.384], [10.087, 6.176, 9.723], [3.545, 7.495, 9.973], [4.834, 5.637, 4.009], [5.265, 9.143, 5.073], [8.156, 7.654, 0.002], [5.991, 6.043, 9.981], [7.711, 9.519, 2.623], [2.619, 3.165, 6.803], [10.022, 8.979, 3.89], [7.045, 0.428, 9.93], [3.722, 1.733, 0.992], [0.297, 9.123, 6.457], [7.772, 2.88, 7.256], [3.472, 8.474, 7.298], [4.72, 1.123, 6.5], [4.369, 1.269, 3.566], [1.174, 7.681, 8.545], [1.637, 1.894, 8.879], [1.316, 4.213, 2.336], [7.121, 0.82, 4.678], [6.052, 8.179, 8.137], [7.909, 5.88, 5.421], [9.258, 2.159, 10.497], [2.224, 8.644, 4.741], [2.775, 3.872, 4.373], [9.738, 1.086, 8.173], [8.183, 8.418, 5.807], [10.566, 6.265, 5.905], [10.479, 3.942, 7.776], [5.058, 3.417, 5.408], [2.611, 6.293, 5.041], [7.113, 10.492, 7.481], [1.044, 9.983, 2.584], [7.921, 6.479, 3.03], [8.053, 5.65, 7.956], [9.38, 1.642, 2.7], [9.011, 8.887, 8.484], [5.802, 9.071, 0.294], [5.153, 6.413, 6.437], [1.538, 4.748, 10.441], [9.092, 4.795, 1.005], [3.938, 9.509, 2.819], [2.628, 5.927, 7.531], [9.978, 0.75, 5.573], [0.568, 7.605, 0.996], [5.11, 2.203, 9.448], [5.519, 7.678, 2.601]]}}, "structure_relaxed_by_dft": {"cubic_cell_side_angstrom": 10.623, "positions_angstrom": {"Hf": [[1.57, 7.457, 6.477], [9.518, 10.275, 2.302], [8.91, 4.428, 6.476], [7.239, 9.115, 9.442], [5.076, 0.508, 10.623], [6.025, 10.387, 3.434], [9.004, 9.927, 6.735], [6.75, 4.984, 3.843], [0.246, 1.065, 10.058], [3.328, 2.043, 5.134], [9.213, 7.146, 4.441], [2.69, 9.109, 9.102], [0.963, 10.24, 4.842], [2.75, 0.438, 2.205], [0.293, 5.578, 1.137], [7.944, 1.946, 8.995], [0.64, 2.242, 7.017], [3.781, 4.85, 5.989], [5.298, 4.121, 10.156], [8.142, 5.634, 9.945], [5.174, 9.856, 6.956], [4.087, 7.622, 4.183], [10.328, 8.226, 9.919], [4.519, 6.591, 8.369], [4.154, 8.143, 1.194]], "Mg": [[1.168, 7.968, 2.853], [1.025, 5.347, 8.69], [0.961, 4.948, 4.471], [3.602, 1.903, 8.14], [7.086, 7.013, 6.767], [6.425, 2.221, 5.928], [8.799, 1.948, 4.528], [3.252, 5.033, 2.777], [7.227, 7.813, 1.764], [8.271, 3.035, 1.355], [0.542, 2.513, 2.869], [2.351, 3.251, 0.674], [5.105, 2.578, 2.262]], "O": [[1.804, 1.352, 3.827], [4.515, 4.565, 8.399], [4.195, 10.488, 8.735], [7.797, 3.537, 4.836], [6.673, 3.738, 2.298], [1.988, 0.764, 6.232], [1.182, 1.62, 1.14], [6.087, 0.906, 1.725], [2.944, 7.024, 2.437], [10.472, 3.334, 5.23], [7.289, 3.677, 10.031], [0.958, 9.886, 9.564], [0.089, 6.314, 3.25], [4.14, 4.185, 1.196], [3.248, 9.864, 0.434], [9.606, 10.022, 0.377], [10.09, 6.175, 9.723], [3.547, 7.492, 9.949], [4.815, 5.636, 3.998], [5.252, 9.137, 5.065], [8.161, 7.651, 0.001], [5.988, 6.044, 9.992], [7.7, 9.505, 2.626], [2.633, 3.167, 6.802], [10.006, 8.951, 3.874], [7.058, 0.419, 9.936], [3.721, 1.725, 0.984], [0.282, 9.106, 6.44], [7.78, 2.874, 7.245], [3.456, 8.476, 7.278], [4.708, 1.127, 6.498], [4.361, 1.244, 3.563], [1.171, 7.673, 8.53], [1.656, 1.9, 8.877], [1.317, 4.206, 2.332], [7.104, 0.817, 4.68], [6.03, 8.169, 8.126], [7.88, 5.875, 5.412], [9.248, 2.165, 10.488], [2.216, 8.64, 4.729], [2.768, 3.868, 4.371], [9.735, 1.09, 8.165], [8.172, 8.405, 5.803], [10.544, 6.249, 5.893], [10.472, 3.949, 7.778], [5.064, 3.419, 5.373], [2.595, 6.288, 5.043], [7.094, 10.471, 7.486], [1.026, 9.99, 2.593], [7.906, 6.47, 3.017], [8.054, 5.654, 7.953], [9.372, 1.64, 2.688], [9.006, 8.885, 8.476], [5.789, 9.05, 0.288], [5.148, 6.4, 6.433], [1.562, 4.762, 10.433], [9.097, 4.791, 1.013], [3.933, 9.484, 2.812], [2.633, 5.925, 7.524], [9.957, 0.737, 5.549], [0.565, 7.625, 1.004], [5.162, 2.198, 9.442], [5.508, 7.671, 2.605]]}}, "run_times": ["melt and quench on the learned potential PET-MAD-S 1.6 (with VASP's single points, to correct its pressure), 6 runs (99 to 101 atoms): 3,745 to 10,158 s each on 4 vCPUs (AMD EPYC, Intel Xeon).", "r²SCAN+rVV10 relaxation in VASP, 6 runs (99 to 101 atoms): 242 to 512 s each on 16 vCPUs (AMD EPYC, Intel Xeon).", "r²SCAN response to a field in VASP, 4 runs (99 to 101 atoms): 745 to 1,929 s each on 16 vCPUs (AMD EPYC, Intel Xeon).", "r²SCAN+rVV10 force constants in VASP, 4 runs (99 to 101 atoms): 468 to 816 s each on 16 vCPUs (AMD EPYC, Intel Xeon).", "r²SCAN+rVV10 elastic constants in VASP, 5 runs (99 to 101 atoms): 737 to 1,262 s each on 16 vCPUs (AMD EPYC, Intel Xeon).", "HSE06 levels in VASP, 4 runs (99 to 101 atoms): 170 to 598 s each on 16 vCPUs (AMD EPYC, Intel Xeon).", "r²SCAN optical spectrum in VASP, 4 runs (99 to 101 atoms): 441 to 832 s each on 16 vCPUs (AMD EPYC, Intel Xeon).", "r²SCAN+rVV10 elastic constants in VASP, with no result: 819 s on 16 vCPUs (Intel Xeon)."]}